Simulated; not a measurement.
{"step": "Si• + NH₃ → Si–NH₂ + H", "site": "a dangling bond on Si, backed by three Si", "place": "0.7 Å into the Si from interface 2, the lower (001) face of Si under HfO₂", "stack": "HfO₂ on Si(001)", "series": ["a molecule that passivates one dangling bond and frees an H atom (at H124, a dangling bond on Si, backed by three Si) in a stack of HfO₂ on Si(001), by the molecule", "the step X• + NH₃ → X–NH₂ + H (X is the site's own atom), at the dangling bonds in a stack of HfO₂ on Si(001)"], "model": "The clean cell has 237 atoms and is 10.9 × 10.9 Å in the plane. It repeats 17 Å of Si and 14 Å of amorphous HfO₂, with no vacuum. The cell is a periodic stack of 17 Å of Si(001), at its own r²SCAN lattice in the plane, and 14 Å of amorphous HfO₂, of about 10.0 g/cm³. The channel's two faces have 24 Si–O and 4 Si–H bonds, and 2 Si–Si between their own atoms. The film has just enough oxygen to close every shell. The learned potentials NEP89 and PET-MAD melted the film and cooled it over about 160 ps, with restraints that kept the faces' chosen bonds, the layers and a small dipole, and kept it from crystallising. It was chosen from several such quenches for a clean gap and a weak field in the channel, in r²SCAN. r²SCAN made and undid 24 defects in it, to let it settle, and relaxed its atoms and its period. A real interface has many local structures, and this is only one model.", "method": "Plane-wave PAW DFT in our DFT code, with waves that fade out about a cutoff of 510 eV and end at 561, the one k-point (¼, ¼, ¼) and 0.01 eV of Gaussian smearing. A model of springs sketched routes for this step, with its possible partners and the sides from which they meet. PET-MAD and another learned potential followed those, and proposed 6 routes. The meta-GGA r²SCAN took a single point at each one's top, and relaxed the ends of the lowest 5, with all atoms free in a fixed lattice. It ran a climbing-image nudged elastic band of five inner images on 3 of them, and the one with about the lowest top is given, with a preference for the named bonds and for low ends. The screened hybrid HSE06 then relaxed that route's ends and band again. The values in the double range-separated hybrid HISS and the long-range corrected hybrid LC-ωPBE are single points on HSE06's structures. The values in r²SCAN+rVV10 and the GGA RPBE are single points on r²SCAN's structures. The periodic images of each stage's fitted dipole are removed by this study's own model of layered dielectrics. Every functional's start, top and end were solved with a search for lower electronic states. This is one step at one site of one model, and another mechanism can be lower. The energies have no vibrations, tunnelling or temperature.", "known_errors": "Against 10 measured activation energies of H₂'s reaction with dangling bonds and of the H's loss, with zero-point terms, HSE06 was 0.35 eV off on average (16% of their size). That missed our marks, but beat predicting no change between like cases. The others' mean misses were: HISS 0.36 eV (17%), r²SCAN 0.39 eV (18%). At the Si and Ge of a channel, its barriers counted from H₂ in the gas were on average 0.33 eV too low (21%), and its energies to free an H atom 0.48 eV too high (18%). Some of the measured barriers count from H₂ dissolved in the oxide, which could move that first error by 0.1 eV (6%) either way. Those are all in Si, SiGe, SiC or SiO₂, and no other material's, passivant's or step's energy was checked. In 162 cases drawn at random, a wider search from another seed found a top over 0.1 eV lower in r²SCAN for 11, by up to 1.05 eV (65% of its barrier). In 124 cases, VASP's r²SCAN barrier on the same structures differed by 0.01 eV on average (0.9%). A site alone was relaxed once from the clean stack's structure, with no search for lower forms. ", "notes": ["In HSE06 and r²SCAN the H that is given off ends bonded to Si16, and not as a free atom.", "In HSE06 the path passes a well of at least 0.32 eV, so it is more than one step, and only one of its tops was climbed.", "In r²SCAN the path passes a well of at least 0.20 eV, so it is more than one step, and only one of its tops was climbed.", "The two paths differ in whether O158–Hf215 changes, so some of the functionals' spread may come from that."], "conventions": "The reaction energy is the end's less the start's. Each is this route's own local minimum, with the reactants or the products side by side, and their lowest form can lie well under it. Atoms keep their numbers in the clean stack, but for added ones and the site's own H, which follow those, and z runs across the layers. Each near atom is given in one periodic image, so a bond may cross the cell's edge. An IAO charge is an atom's charge in our DFT code's intrinsic atomic orbitals.", "bonds_in_HSE06": {"broken": ["Hf174–N238", "N238–H241"], "formed": ["Si6–N238", "Si16–H241", "O158–Hf215", "Hf169–N238"]}, "barrier_eV": {"HSE06": 1.07, "HISS": 1.14, "LC-ωPBE": 1.07, "r²SCAN": 1.1, "r²SCAN+rVV10": 1.12, "RPBE": 1.06}, "reverse_barrier_eV": {"HSE06": 1.16, "HISS": 1.2, "LC-ωPBE": 1.13, "r²SCAN": 1.18, "r²SCAN+rVV10": 1.18, "RPBE": 1.15}, "reaction_energy_eV": {"HSE06": -0.08, "HISS": -0.06, "LC-ωPBE": -0.06, "r²SCAN": -0.09, "r²SCAN+rVV10": -0.06, "RPBE": -0.08}, "eV over the neutral dangling bond alone and NH₃ in the gas": {"start": {"HSE06": -0.49, "HISS": -0.61, "LC-ωPBE": -0.61, "r²SCAN": -0.73, "r²SCAN+rVV10": -1.03, "RPBE": 0.15}, "top": {"HSE06": 0.58, "HISS": 0.53, "LC-ωPBE": 0.46, "r²SCAN": 0.37, "r²SCAN+rVV10": 0.09, "RPBE": 1.21}, "end": {"HSE06": -0.57, "HISS": -0.67, "LC-ωPBE": -0.67, "r²SCAN": -0.82, "r²SCAN+rVV10": -1.09, "RPBE": 0.07}}, "agreement_of_the_functionals": {"spread_of_the_barrier": "0.08 eV, or 7% of HSE06's barrier", "all_give_the_reaction_energy_one_sign": true}, "paths": {"HSE06": {"distance_along_it_angstrom": [0.0, 2.51, 5.48, 7.17, 8.35, 10.27, 11.96], "uncorrected_energy_eV": [0.0, 0.15, 1.07, -0.03, 0.29, 0.08, -0.08], "lengths_angstrom": {"Si6–N238": [3.36, 2.0, 1.81, 1.79, 1.79, 1.8, 1.8], "Si16–H241": [5.34, 4.18, 5.11, 5.72, 4.87, 3.05, 1.58], "O158–Hf215": [2.9, 2.39, 2.35, 2.41, 2.41, 2.39, 2.38], "Hf169–N238": [4.06, 3.35, 2.93, 2.38, 2.43, 2.39, 2.38], "Hf174–N238": [2.34, 3.67, 3.96, 4.09, 4.07, 4.15, 4.19], "N238–H241": [1.02, 1.02, 1.43, 2.4, 2.38, 2.49, 3.24]}}, "r²SCAN": {"distance_along_it_angstrom": [0.0, 1.64, 2.92, 5.33, 6.97, 9.31, 11.33], "uncorrected_energy_eV": [0.0, 0.31, 0.24, 1.1, -0.04, 0.16, -0.09], "lengths_angstrom": {"Si6–N238": [3.31, 2.22, 1.96, 1.81, 1.78, 1.8, 1.8], "Si16–H241": [5.36, 4.58, 4.33, 5.15, 5.61, 3.4, 1.58], "Hf169–N238": [4.04, 3.51, 3.27, 2.96, 2.39, 2.4, 2.38], "Hf174–N238": [2.34, 3.34, 3.66, 3.9, 3.99, 4.08, 4.15], "N238–H241": [1.02, 1.02, 1.02, 1.4, 2.33, 2.41, 3.24]}}}, "hydrogen's_vibrations_in_r²SCAN": {"moving_atoms_with_all_others_held": ["H241"], "harmonic_modes_per_cm": {"start": [990, 1210, 3353], "top": ["585i", 508, 1428], "end": [435, 664, 1620]}, "zero_point_energy_to_add_eV": {"barrier": {"H": -0.224, "D": -0.159}, "reverse_barrier": {"H": -0.048, "D": -0.034}, "reaction_energy": {"H": -0.176, "D": -0.124}}}, "rates": {"about": "Estimates as (kT/h) exp(−barrier/kT), with any zero-point term above, and with no entropy or tunnelling. They are for atoms that already lie as at that end, so the supply of a reactant isn't in them. A barrier under 0.15 eV has none, nor has a path with no top between its ends, or an end that is held or that lies over a dip. The isotope ratio is from the harmonic partition functions of the modes above. An error of 0.1 eV is a factor of 18 at 125 °C, and of 6 at 400 °C.", "forward at 125 °C": {"log10_per_second": {"HSE06": 2.2, "HISS": 1.3, "LC-ωPBE": 2.2, "r²SCAN": 1.8, "r²SCAN+rVV10": 1.6, "RPBE": 2.3}, "spread_in_decades": 1.0, "rate_over_that_with_D_for_every_moving_H": 6.3}, "forward at 400 °C": {"log10_per_second": {"HSE06": 6.8, "HISS": 6.3, "LC-ωPBE": 6.8, "r²SCAN": 6.6, "r²SCAN+rVV10": 6.4, "RPBE": 6.9}, "spread_in_decades": 0.6, "rate_over_that_with_D_for_every_moving_H": 2.9}, "reverse at 125 °C": {"log10_per_second": {"HSE06": -1.2, "HISS": -1.7, "LC-ωPBE": -0.8, "r²SCAN": -1.4, "r²SCAN+rVV10": -1.4, "RPBE": -1.0}, "spread_in_decades": 0.9, "rate_over_that_with_D_for_every_moving_H": 1.7}, "reverse at 400 °C": {"log10_per_second": {"HSE06": 4.8, "HISS": 4.5, "LC-ωPBE": 5.0, "r²SCAN": 4.7, "r²SCAN+rVV10": 4.7, "RPBE": 4.9}, "spread_in_decades": 0.5, "rate_over_that_with_D_for_every_moving_H": 1.5}}, "electrons_in_HSE06": {"gap of Si, eV": 1.13, "start": {"iao_charges": {"N238": -0.73, "H239": 0.28, "H240": 0.31, "H241": 0.32, "Si6": -0.15}, "hirshfeld_spins": {"Si6": 0.45}, "localised orbitals over the valence edge of Si": [{"eV": -0.63, "spin": "up", "filling": 1.0, "largest_shares": {"Si6": 0.18, "H239": 0.05, "Si21": 0.04, "Si13": 0.04}}, {"eV": 0.76, "spin": "down", "filling": 0.0, "largest_shares": {"Si6": 0.33, "H239": 0.09, "Si13": 0.06}}]}, "top": {"iao_charges": {"N238": -0.74, "H239": 0.32, "H240": 0.34, "H241": -0.03, "Si6": 0.34}, "hirshfeld_spins": {"N238": 0.28, "Hf169": 0.24, "H241": 0.22}, "localised orbitals over the valence edge of Si": [{"eV": -0.65, "spin": "up", "filling": 1.0, "largest_shares": {"H241": 0.18, "N238": 0.11, "Hf169": 0.05}}, {"eV": -0.41, "spin": "up", "filling": 1.0, "largest_shares": {"H241": 0.12, "N238": 0.07, "Hf169": 0.04, "Si13": 0.03}}, {"eV": 1.7, "spin": "down", "filling": 0.0, "largest_shares": {"H241": 0.13, "N238": 0.07, "Hf169": 0.05}}]}, "end": {"iao_charges": {"N238": -0.88, "H239": 0.31, "H240": 0.33, "H241": -0.1, "Si6": 0.36}, "hirshfeld_spins": {"Si19": 0.23, "H241": 0.13, "Si16": 0.11, "Si1": 0.1}, "localised orbitals over the valence edge of Si": [{"eV": -0.11, "spin": "up", "filling": 1.0, "largest_shares": {"Si19": 0.17, "H241": 0.11, "Si16": 0.09, "Si1": 0.07}}, {"eV": 0.84, "spin": "down", "filling": 0.0, "largest_shares": {"Si19": 0.2, "H241": 0.14, "Si16": 0.09, "Si1": 0.09}}]}}, "ends_in_HSE06": {"start": [{"atom": "N238", "bonds_angstrom": {"H240": 1.013, "H241": 1.016, "H239": 1.016, "Hf174": 2.339}, "bond_angles_degrees": [105.7, 107.3, 108.4, 110.8, 112.0, 112.4]}, {"atom": "H239", "bonds_angstrom": {"N238": 1.016}}, {"atom": "H240", "bonds_angstrom": {"N238": 1.013}}, {"atom": "H241", "bonds_angstrom": {"N238": 1.016}}, {"atom": "Si6", "bonds_angstrom": {"Si13": 2.317, "Si14": 2.345, "Si7": 2.397}, "bond_angles_degrees": [107.4, 113.7, 113.8]}], "end": [{"atom": "N238", "bonds_angstrom": {"H240": 1.021, "H239": 1.03, "Si6": 1.804, "Hf169": 2.375}, "bond_angles_degrees": [98.2, 100.2, 106.2, 109.6, 112.2, 128.0]}, {"atom": "H239", "bonds_angstrom": {"N238": 1.03}}, {"atom": "H240", "bonds_angstrom": {"N238": 1.021}}, {"atom": "H241", "bonds_angstrom": {"Si16": 1.585}}, {"atom": "Si6", "bonds_angstrom": {"N238": 1.804, "Si13": 2.322, "Si14": 2.345, "Si7": 2.412}, "bond_angles_degrees": [104.8, 104.9, 106.0, 109.8, 113.3, 117.7]}]}, "near_atoms_in_HSE06_angstrom": {"start": {"H241": [2.88, 0.04, -1.43], "N238": [3.01, 0.8, -0.77], "H240": [3.68, 0.46, -0.09], "Hf169": [-0.68, -0.66, -1.64], "H239": [2.13, 0.96, -0.3], "Si6": [0.64, 0.99, 1.6], "Si13": [-0.22, -0.93, 2.58], "O152": [0.64, -2.27, -1.74], "O158": [-1.52, 1.15, -1.89], "O125": [-0.98, 3.25, -0.09], "O225": [0.84, -0.11, -2.84], "Si7": [-0.94, 2.78, 1.46], "O137": [1.46, 2.56, -2.21], "O116": [-0.25, -3.59, 0.74], "Hf147": [-0.49, 3.08, -2.01], "Si21": [-1.53, 0.43, 3.99], "Si14": [2.55, 1.82, 2.67], "Hf223": [1.7, -1.95, -3.61], "Si2": [-4.36, 0.83, 1.29], "O119": [3.91, -2.37, -0.42], "Hf217": [1.48, 1.49, -4.02], "Si22": [1.28, -2.27, 3.84], "O167": [3.52, -1.3, -3.06], "O121": [3.52, 3.52, -0.01], "Si8": [0.9, -4.76, 1.14], "Si16": [2.6, -3.66, 2.42], "Hf215": [-1.92, 1.23, -4.75], "Hf174": [3.81, 2.73, -1.83], "Si1": [4.33, -2.67, 1.11], "O187": [3.47, 1.56, -3.56], "Si3": [4.13, 2.99, 1.38], "O155": [5.26, 1.15, -1.95], "O118": [5.27, 1.86, 1.03], "Hf212": [5.1, 0.02, -3.61]}, "top, those over 0.1 Å from the start": {"H241": [0.0, 0.0, 0.0], "N238": [1.34, 0.52, -0.01], "H240": [1.96, -0.26, -0.17], "Hf169": [-0.72, -0.64, -1.74], "H239": [1.46, 1.26, -0.72], "Si6": [0.91, 0.95, 1.69], "O158": [-1.61, 1.17, -2.27], "O125": [-0.81, 2.95, -0.12], "O225": [0.76, -0.1, -2.97], "Si7": [-0.79, 2.65, 1.47], "O137": [1.5, 2.46, -2.14], "O116": [-0.28, -3.62, 0.64], "Si14": [2.7, 1.84, 2.81], "Si2": [-4.27, 0.8, 1.25], "O121": [3.47, 3.33, -0.01], "Hf215": [-1.89, 1.24, -4.61], "Hf174": [3.88, 2.89, -1.9], "O187": [3.49, 1.65, -3.55], "O155": [5.14, 1.22, -1.85], "O118": [5.38, 1.86, 1.02]}, "end, those over 0.1 Å from the start": {"H241": [2.14, -2.16, 1.46], "N238": [0.95, 0.37, -0.16], "H240": [1.65, -0.37, -0.22], "H239": [1.3, 1.14, -0.75], "Si6": [0.72, 0.86, 1.55], "O158": [-1.61, 1.18, -2.19], "O125": [-0.9, 3.02, -0.11], "O225": [0.73, -0.1, -3.01], "Si7": [-0.88, 2.67, 1.47], "O116": [-0.33, -3.63, 0.65], "Si22": [1.22, -2.32, 3.92], "O121": [3.43, 3.32, -0.02], "Si16": [2.5, -3.48, 2.27], "Hf215": [-1.93, 1.24, -4.54], "Hf174": [3.81, 2.88, -1.91], "Si1": [4.43, -2.71, 1.08], "Si3": [4.11, 2.89, 1.37], "O155": [5.11, 1.22, -1.85]}}, "other_routes_in_r²SCAN": ["Its top lies 0.00 eV over the given one's, and in it Si6–N238 doesn't change as named.", "Its top lies 0.00 eV over the given one's."], "run_times": ["r²SCAN relaxation in our DFT code (237 atoms): 120 s on 16 vCPUs (AMD EPYC).", "r²SCAN single point with a search for lower states in our DFT code, 5 runs (236 to 240 atoms): 243 to 648 s each on 16 vCPUs (AMD EPYC, AMD EPYC 9755, Intel Xeon, Intel Xeon Platinum 8488C).", "sketches of the reaction's routes from a model of springs: 6 s on 2 vCPUs (AMD EPYC).", "searches for saddles and their ends with a learned potential, and not DFT (240 atoms): 138 s on one shared H100.", "r²SCAN single point in our DFT code, 6 runs (240 atoms): 120 to 355 s each on 16 vCPUs (AMD EPYC, Intel Xeon).", "r²SCAN relaxation of a reaction's end in our DFT code, 11 runs (236 to 240 atoms): 210 to 1,308 s each on 16 vCPUs (AMD EPYC, Intel Xeon, Intel Xeon 6975P-C).", "search of the reaction's routes with the learned potential PET-MAD (240 atoms): 647 s on 16 vCPUs (Intel Xeon).", "r²SCAN elastic band in our DFT code, 3 runs (240 atoms): 3,439 to 4,486 s each on 32 vCPUs (AMD EPYC, Intel Xeon).", "HSE06 relaxation in our DFT code (237 atoms): 712 s on 16 vCPUs (AMD EPYC).", "HSE06 single point with a search for lower states in our DFT code (237 atoms): 1,194 s on 32 vCPUs (AMD EPYC).", "HSE06 relaxation of a reaction's end in our DFT code, 2 runs (240 atoms): 37 to 41 s each on one H100.", "HSE06 elastic band in our DFT code (240 atoms): 561 s on one H100.", "HSE06 single point with a search for lower states in our DFT code, 3 runs (240 atoms): 56 to 76 s each on one H100.", "HSE06 relaxation of a reaction's end in our DFT code (236 atoms): 35 s on one H200.", "HSE06 single point with a search for lower states in our DFT code (236 atoms): 47 s on one H200.", "HISS single point with a search for lower states in our DFT code, 3 runs (240 atoms): 71 to 93 s each on one H100.", "HISS single point with a search for lower states in our DFT code (237 atoms): 1,365 s on 32 vCPUs (AMD EPYC).", "HISS single point with a search for lower states in our DFT code (236 atoms): 69 s on one H200.", "RPBE single point with a search for lower states in our DFT code, 5 runs (236 to 240 atoms): 175 to 1,057 s each on 16 vCPUs (AMD EPYC, Intel Xeon, Intel Xeon Platinum 8259CL).", "r²SCAN+rVV10 single point with a search for lower states in our DFT code, 5 runs (236 to 240 atoms): 249 to 774 s each on 16 vCPUs (AMD EPYC, Intel Xeon).", "LC-ωPBE single point with a search for lower states in our DFT code, 3 runs (240 atoms): 123 to 156 s each on one H100.", "LC-ωPBE single point with a search for lower states in our DFT code, 2 runs (236 to 237 atoms): 130 to 148 s each on one H200.", "r²SCAN displacements of hydrogen in our DFT code, 3 runs (240 atoms): 488 to 1,156 s each on 16 vCPUs (AMD EPYC, Intel Xeon)."]}